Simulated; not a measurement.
{"formula": "LiYb2F7", "space_group": "Cmm2", "property": "electric field gradients and quadrupole couplings", "method": {"name": "r²SCAN", "program": "dft", "known_error": "In our tests on 74 crystals, none a known magnet or with a U, 83 quadrupole couplings lay typically 10% from the measured ones, but small ones can be far off, and in four salts with nearly degenerate d orbitals Fe's Mössbauer splittings were mostly 1.6 to 3 times too large."}, "notes": ["The gradients are for atoms at rest. Vzz is the tensor's principal value of largest size. A coupling is the size of eQVzz/h, for the isotope's tabulated quadrupole moment Q (Stone, IAEA, INDC(NDS)-0833, 2021). A site's number counts its element's sites in the structure's order.", "Spin–orbit coupling is left out, which can move the gradients at and beside Yb. In our tests it moved some heavy elements' by next to nothing, and Bi's in Bi₂Se₃ by over half.", "The gradients are those of the magnetic state, whose order, uneven filling of the orbitals or slight distortion can give a site a gradient or an asymmetry that the structure's symmetry forbids. Where it makes a site's atoms differ, the largest is given. An NQR line leaves out the hyperfine field of that order, which would split it.", "The remaining notes are on the crystal's structure and ground state.", "r²SCAN binds trivalent Yb too weakly, by about 0.6 eV for each Yb atom beyond its usual error, and divalent YbCl₂ by 0.4, in our tests against measurement. It also puts Yb's filled 4f levels too high, which narrows the gap of a compound of divalent Yb or closes it.", "Beside the open 4f shell of trivalent Ce, Eu or Yb, the gap in r²SCAN usually opens at the 4f levels, and was 4 to 8 times too narrow in our tests on five oxides.", "With spin–orbit coupling a gap in r²SCAN is usually too narrow, so it needn't be nearer the real one than the gap without.", "r²SCAN can choose the wrong magnetic order, or give one to a crystal that really has none."], "caution": "Some of these results are doubtful; see the notes after them.", "structure": {"cell": {"a": 6.866, "b": 10.896, "c": 4.281}, "sites": [["Li", "2a", 0, 0, 0], ["Yb", "4e", 0, 0.3068, 0.0047], ["F", "2b", 0, 0.5, 0.0429], ["F", "4e", 0, 0.2976, 0.5052], ["F", "8f", 0.1858, 0.139, 0.9993]], "relaxed_in": "r²SCAN", "starting_structure": "a guess, made by putting other elements into another crystal's structure, and relaxing or resizing it with learned potentials"}, "values": {"sites": {"Li": {"Vzz_1e21_V_per_m2": 0.33, "asymmetry": 0.06, "Vzz_axis": "along c", "isotope": "7Li", "quadrupole_coupling_size_MHz": 0.323, "highest_NQR_line_MHz": 0.162}, "Yb": {"Vzz_1e21_V_per_m2": null}, "F1": {"Vzz_1e21_V_per_m2": 4.95, "asymmetry": 0.88}, "F2": {"Vzz_1e21_V_per_m2": 4.91, "asymmetry": 0.08}, "F3": {"Vzz_1e21_V_per_m2": -1.89, "asymmetry": 0.94}}}, "ground_state": {"method": "r²SCAN", "program": "dft", "energy_above_hull_meV_per_atom": 70, "magnetic_order": "antiferromagnetic"}, "notes_on_the_results": {"notes": ["In 10²¹ V/m², Vzz comes out as −8.67 (asymmetry 0.17) at Yb. That isn't given as a value, since the f shell may be partly filled, and this calculation can't be relied on for which of its orbitals are filled.", "Where the asymmetry is near 1, Vzz's sign and axis say little."]}, "run_times": {"this_property": ["r²SCAN single point with electric field gradients (20 atoms, 162 k-points, spin-polarised): 67 s on 16 vCPUs (AMD EPYC)."]}}